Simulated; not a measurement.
{"formula": "Bi3In4S10", "space_group": "P-1", "property": "refractive index and optical absorption", "method": {"name": "r²SCAN by independent particles, moved to HSE06's gap, without excitons, local fields, phonons or spin–orbit coupling", "program": "dft", "known_error": "In our tests on 54 crystals with direct gaps over 1.2 eV, it missed the refractive index measured below the gap by 3% on average, while Abbe numbers were about a quarter too high, and absorption near the edge was often only half the measured."}, "notes": ["If p, d or f levels of Bi form a band edge, spin–orbit coupling mixes them, which can brighten a weak or forbidden transition, though not one that parity forbids, and can shrink the spread between polarisations.", "The onsets share the error of HSE06's gap. In our tests on 56 compounds of Tl, Pb or Bi, HSE06 without spin–orbit coupling missed the measured gap by 0.5 eV on average, and was usually too wide.", "Coordinates of k are in the reciprocal axes of the conventional cell.", "The remaining notes are on the crystal's structure and ground state.", "Without spin–orbit coupling, the gap in r²SCAN of a compound of Pb, Bi or Po can be far wider than the real one, as it is in PbTe and Bi₂Te₃.", "With spin–orbit coupling a gap in r²SCAN is usually too narrow, so it needn't be nearer the real one than the gap without."], "caution": "Some of these results are doubtful; see the notes after them.", "structure": {"cell": {"a": 7.705, "b": 11.677, "c": 17.923, "alpha": 82.18, "beta": 89.96, "gamma": 89.96}, "sites": [["Bi", "2i", 0.0764, 0.247, 0.1163], ["Bi", "2i", 0.1242, 0.4443, 0.8117], ["Bi", "2i", 0.1271, 0.3099, 0.3659], ["Bi", "2i", 0.3276, 0.751, 0.8837], ["Bi", "2i", 0.3748, 0.5397, 0.1894], ["Bi", "2i", 0.3763, 0.6893, 0.6342], ["In", "2i", 0.1254, 0.0892, 0.7618], ["In", "2i", 0.125, 0.4026, 0.5798], ["In", "2i", 0.1248, 0.957, 0.4153], ["In", "2i", 0.1286, 0.8754, 0.0598], ["In", "2i", 0.3745, 0.0435, 0.5842], ["In", "2i", 0.375, 0.5993, 0.4199], ["In", "2i", 0.3759, 0.9161, 0.2372], ["In", "2i", 0.3786, 0.1277, 0.9457], ["S", "2i", 0.1198, 0.2622, 0.9715], ["S", "2i", 0.1198, 0.4789, 0.1022], ["S", "2i", 0.1225, 0.0453, 0.2725], ["S", "2i", 0.1244, 0.6678, 0.7405], ["S", "2i", 0.1252, 0.1859, 0.6188], ["S", "2i", 0.125, 0.6173, 0.5235], ["S", "2i", 0.1253, 0.8974, 0.5603], ["S", "2i", 0.1249, 0.9797, 0.9133], ["S", "2i", 0.1261, 0.7807, 0.1971], ["S", "2i", 0.1268, 0.543, 0.3305], ["S", "2i", 0.3686, 0.5193, 0.8976], ["S", "2i", 0.3702, 0.7327, 0.0278], ["S", "2i", 0.3723, 0.9556, 0.7275], ["S", "2i", 0.3753, 0.1028, 0.4391], ["S", "2i", 0.3747, 0.2196, 0.8069], ["S", "2i", 0.3753, 0.3836, 0.4767], ["S", "2i", 0.3765, 0.0178, 0.0863], ["S", "2i", 0.3756, 0.3215, 0.257], ["S", "2i", 0.3763, 0.4563, 0.67], ["S", "2i", 0.3756, 0.8163, 0.3804]], "relaxed_in": "r²SCAN", "starting_structure": "a calculated one from the Materials Project"}, "values": {"refractive_index_at_long_wavelengths": 3.08, "electronic_permittivity": 9.49, "refractive_index_at_589_nm": 3.69, "refractive_index_at_589_nm_by_polarisation": {"at 20° from c": 3.56, "at 14° from b": 3.71, "nearly perpendicular to the bc plane": 3.83}, "birefringence_at_long_wavelengths": 0.062, "birefringence_at_589_nm": 0.267, "abbe_number": null, "onset_of_direct_absorption_at_1_per_μm_eV": 1.98, "onset_above_band_gap_eV": 0.4, "onset_of_direct_absorption_at_10_per_μm_eV": 2.54, "direct_absorption_at_589_nm_per_μm": 5.7, "efficiency_of_an_ideal_solar_cell_0.5_μm_thick_by_direct_absorption_percent": 17.7}, "ground_state": {"method": "r²SCAN", "program": "dft", "energy_above_hull_meV_per_atom": 9, "magnetic_order": "none"}, "notes_on_the_results": {"notes": ["Every transition is moved up by 0.33 eV, which makes the least direct gap 1.94 eV, as in HSE06. The band gap in HSE06 is 1.58 eV, and without phonons nothing is absorbed between the two.", "The transition across r²SCAN's least direct gap, at a point near k = (0.42, 0.43, 0.48), is weak: its Kane energy 2|p|²/m is 0.32 eV, as a mean over polarisations. The first transition at that point whose mean Kane energy is 1 eV or more lies 0.78 eV higher.", "Some polarisation reaches 1 per μm at 1.95 eV, and at 2.10 eV all of them do, a spread of 0.15 eV. The first polarisation lies nearly perpendicular to the bc plane and the last at 16° from c, 88° apart.", "Up to 9 eV, the mean ε₂, smoothed by 0.1 eV, has a peak of 15 at 4.0 eV.", "Light of 589 nm lies above the direct gap, so the index there is the real part of a complex one, which we haven't tested and which can change fast with the wavelength. The mean index rises by 0.3846 from 656 to 486 nm, for an Abbe number of 7.0, which doesn't count, since the crystal absorbs at or near those wavelengths.", "Sunlight (AM1.5G) offers 26.2 mA/cm² above the band gap of 1.58 eV, of which a film 500 nm thick on a mirror, with no reflection at its front, absorbs 15.2 by direct transitions. With only the radiative loss of a perfect absorber with that gap, a film's efficiency would be 17.7%. With so indirect a gap a real film also absorbs with a phonon's help, as silicon does, and could be far more efficient.", "Spin–orbit coupling, which is left out, narrows the least direct gap by 0.35 eV, and may move the onsets by as much. The absorption at 589 nm could then be much stronger. A solar cell's efficiency could be far from this one.", "The remaining notes are on the crystal's structure and ground state.", "The crystal's relaxation began in space group P1 with 68 atoms in the primitive cell, and ended within 0.03 Å of the higher symmetry of space group P-1.", "The ground state's band edges weren't searched for again with spin–orbit coupling, so its gap with that may be too wide."]}, "run_times": {"this_property": ["HSE06 single point with band energies (68 atoms, 4 k-points, bands at 3 k-points): 5.2 min on 32 vCPUs (Intel Xeon).", "r²SCAN single point with independent-particle optics (68 atoms, 12 k-points, 6-point k-mesh for the optics, 607 bands, k·p interpolation between the k-points): 3.0 min on 16 vCPUs (AMD EPYC).", "r²SCAN single point with independent-particle optics (68 atoms, 12 k-points, 1 k-point for the optics, 113 empty bands): 3.2 min on 16 vCPUs (AMD EPYC).", "Together these used 4.4 vCPU-hours."]}}